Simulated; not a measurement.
{"formula": "Ag3TaS4", "space_group": "P-43m", "property": "point defect", "of": {"defect": "Cl on S's site"}, "method": {"name": "r²SCAN+rVV10 supercell at one k-point, searched from several starting structures in PBEsol, corrected for its size, and set against HSE06's band edges", "program": "VASP 6.6.1, with our DFT code for the band edges and the permittivity, and pydefect 0.10.1 for the correction"}, "notes": ["Charges from +1 to −1 were calculated, in a supercell of 48 atoms whose images lie 10.4 Å apart. There, at one mean-value k-point, away from Γ, VASP relaxed twelve defect structures with PBEsol, and then, with r²SCAN+rVV10, the best at each charge that the defect held. A relaxation stops, often at its first step in the second functional, once it is predicted to gain under 4 meV more in the first or 8 meV in the second, and that gain is counted. One that runs out of steps may have up to 50 meV left. The size correction (after Kumagai and Oba) uses a static permittivity of 4.9.", "Cl₂ is taken as no richer than at 1000 K and 1 bar, and all else is at 0 K.", "The remaining notes are on the crystal's structure and ground state.", "r²SCAN+rVV10 puts Cu's and Ag's filled d levels too high, so such a compound's gap is typically 0.6 to 1.1 eV too narrow, and can close."], "caution": "Some of these results are doubtful; see the notes after them.", "values": {"host_band_gap_eV": 2.78, "stable_charges": [1, -1], "transition_levels": [{"charges": "+1/-1", "above_valence_band_eV": 1.52, "below_conduction_band_eV": 1.26}], "formation_energy_with_fermi_level_at_valence_band_top_eV": {"+1": 0.42, "0": 2.07, "-1": 3.45}, "formation_energy_with_fermi_level_in_mid_gap_eV": 1.81, "growth_for_these_energies": {"favours_the_defect": "most", "chemical_potentials_from_elements_at_0_K_eV": {"Cl": -1.42, "S": -0.32}, "in_equilibrium_with": ["the phases into which the crystal would decompose, in its place", "elemental Ag", "solid Ag₂S from the Materials Project", "solid Ag₅S₂Cl (structure by analogy)"]}, "capture_of_a_carrier": {"charge_before": 0, "captures": "electron", "zero_phonon_line_eV": 1.39, "relaxation_energy_eV": 1.32, "mean_phonon_energy_meV": null, "huang_rhys_factor": null, "classical_barrier_to_nonradiative_capture_eV": null, "emission_peak_if_radiative_eV": null, "emission_width_at_300_K_eV": null}}, "structure": {"cell": {"a": 6.015}, "sites": [["Ag", "3c", 0, 0.5, 0.5], ["Ta", "1b", 0.5, 0.5, 0.5], ["S", "4e", 0.2762, 0.2762, 0.2762]], "relaxed_in": "r²SCAN+rVV10", "starting_structure": "a calculated one, made by putting other elements into a structure from the Materials Project or the Crystallography Open Database and relaxing it with the learned potential PET-OMat"}, "ground_state": {"method": "r²SCAN+rVV10", "program": "our DFT code", "energy_above_hull_meV_per_atom": 34, "magnetic_order": "none"}, "notes_on_the_results": {"notes": ["Aligned by the mean electrostatic potential, HSE06's valence-band top lies 0.41 eV below r²SCAN+rVV10's, and its conduction-band bottom 0.36 eV above r²SCAN+rVV10's, whose gap is 2.01 eV with the supercell's settings. These values leave out spin–orbit coupling, which narrows the ground state's gap by 0.05 eV. Unless it is said below, a deep level stays put while those edges move, so its depth changes by that edge's shift.", "The level (+1/−1) takes more than one electron at once (negative U), and there the charge 0 lies 0.13 eV higher.", "At a charge of +1, it has 1 Ta at 2.35 Å, where S had 1 Ta at 2.33 Å and 3 Ag at 2.53 Å (of which 3 Ag are now 2.88 Å away). At a charge of −1, it has 3 Ag at 2.70 to 2.75 Å, where S had 1 Ta at 2.33 Å and 3 Ag at 2.53 Å (of which 1 Ta is now 4.25 Å away), and lies 1.7 Å off the site.", "These energies put the crystal 34 meV per atom above its competing phases of other formulas, so it is taken as level with them, which narrows the chemical potentials' range or fixes them.", "At a charge of 0 the defect can capture an electron from the conduction-band bottom, which frees 1.39 eV. The atoms then rearrange, by 24.0 amu^½ Å in mass-weighted distance, and give 1.32 eV to phonons, so the emission peaks at 0.07 eV. An atom moves by 1.5 Å or more, so that distance is too long if a like site lies nearer. By the forces that set off that motion, the phonons' mean energy is 7 meV, and so the Huang–Rhys factor is 177. That makes the band 0.23 eV wide at half its height in the cold, and 0.62 eV at 300 K. The two states' parabolas cross 0.00 eV up, which is the classical barrier to capture without light. Any error in HSE06's gap passes into these energies. This capture is at the level (0/−1), 1.38 eV above the valence-band top and 1.39 eV below the conduction-band bottom. That isn't among the levels above, since the state at a charge of 0 misses being stable by 0.13 eV where it comes nearest. In that state, with one unpaired electron and 70% of the atoms' spin on one Ta, it has 1 Ta at 2.45 Å and 2 Ag at 2.79 to 2.83 Å, where S had 1 Ta at 2.33 Å and 3 Ag at 2.53 Å (of which 1 Ag is now 3.07 Å away), and lies 0.4 Å off the site. One pair of parabolas doesn't describe so long a move, so the phonons' energy, the Huang–Rhys factor and the barrier can't be trusted. By these energies so much of what the capture frees goes to phonons that it would hardly give light, so its peak and width are only for information. In our tests in GaN, this method's emission peaks were 0.15 to 0.9 eV too low.", "Only the nearest neighbours are listed, so longer bonds may be left out. HSE06 often makes so wide a gap too narrow, by a few tenths of an eV or, in the widest, by over 2 eV, so levels may lie further from one edge or both than is given, and one just inside the true gap may be missed. The edges' error also passes into the formation energies of charged states, and of those with a shallow or localised carrier."], "on_the_method": {"known_error": "Twenty donors' levels were 0.15 eV from measured ones on average, but the seven deeper than 0.1 eV were 0.4 off and the worst 1.4; formation energies were 0.5 eV off for Schottky and Frenkel pairs, nearly all in halides, and a like calculation of neutral oxygen vacancies was 0.8 eV off."}}, "run_times": {"this_property": ["Our DFT code, r²SCAN single point, 2 runs (8 atoms): 7 s (54 k-points) and 8 s (256 k-points) on 4 vCPUs (AMD EPYC).", "Our DFT code, r²SCAN single point with band energies, 3 runs (8 atoms, 54 k-points): from 7 s (bands at 6 k-points) to 11 s (bands at 4 k-points) on 4 vCPUs, summing to 26 s.", "Our DFT code, HSE06 single point with band energies (8 atoms, 54 k-points, bands at 2 k-points): 42 s on 16 vCPUs (AMD EPYC).", "Our DFT code, r²SCAN single point with band energies (8 atoms, 5×5×5 k-mesh, bands at 4 k-points): 6 s on 4 vCPUs (AMD EPYC).", "Our DFT code, r²SCAN DFPT Γ-point phonons, permittivity and Born charges with their ground state (8 atoms, 5×5×5 k-mesh, further k-points of its own for the field's response): 24 s on 16 vCPUs (AMD EPYC).", "pydefect, finite-size charge corrections, 13 runs: 2 to 3 s each on 4 vCPUs, summing to 30 s.", "Its runs, timed or not, include those on the perfect crystal, and any on an element, but not those behind its hull of competing phases."]}}